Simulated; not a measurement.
{"formula": "SrFePdAl5", "space_group": "Imm2", "property": "electric field gradients and quadrupole couplings", "method": {"name": "r²SCAN", "program": "our DFT code", "known_error": "In our tests on 74 crystals, none a known magnet or with a U, 83 quadrupole couplings lay typically 10% from the measured ones, but small ones can be far off, and in four salts with nearly degenerate d orbitals Fe's Mössbauer splittings were mostly 1.6 to 3 times too large."}, "notes": ["The gradients are for atoms at rest. Vzz is the tensor's principal value of largest size. A coupling is the size of eQVzz/h, for the isotope's tabulated quadrupole moment Q (Stone, IAEA, INDC(NDS)-0833, 2021). A site's number counts its element's sites in the structure's order.", "The gradient at Pd is what is left of large parts that cancel. In our repeats of gradients over 0.3 × 10²¹ V/m² that passed our other checks, our DFT code's and VASP's sizes differed by over a quarter at 3 of 36 sites of Pd and 12 of 55 of Pt.", "The gradients are those of the magnetic state, whose order, uneven filling of the orbitals or slight distortion can give a site a gradient or an asymmetry that the structure's symmetry forbids. Where it makes a site's atoms differ, the largest is given. An NQR line leaves out the hyperfine field of that order, which would split it.", "The remaining notes are on the crystal's structure and ground state.", "r²SCAN puts the magnetic metals Cr, Fe and Co too low in energy beside many of their compounds, so one that has been made can seem unstable, most of all where that element is among its competing phases.", "r²SCAN can give a metal moments that are too large, or that the real one lacks, and can choose the wrong order."], "caution": "Some of these results are doubtful; see the notes after them.", "structure": {"cell": {"a": 4.047, "b": 7.372, "c": 9.981}, "sites": [["Sr", "2a", 0, 0, 0], ["Fe", "2b", 0, 0.5, 0.2375], ["Pd", "2b", 0, 0.5, 0.7629], ["Al", "2b", 0, 0.5, 0.0047], ["Al", "4d", 0, 0.1831, 0.6591], ["Al", "4d", 0, 0.1906, 0.341]], "relaxed_in": "r²SCAN", "starting_structure": "a calculated one from the Open Quantum Materials Database"}, "values": {"sites": {"Sr": {"Vzz_1e21_V_per_m2": 5.71, "asymmetry": 0.1, "isotope": "87Sr", "quadrupole_coupling_size_MHz": 42.1, "highest_NQR_line_MHz": 7.02}, "Fe": {"Vzz_1e21_V_per_m2": 2.57, "asymmetry": 0.64}, "Pd": {"Vzz_1e21_V_per_m2": -0.68, "asymmetry": 0.08, "isotope": "105Pd", "quadrupole_coupling_size_MHz": 10.8, "highest_NQR_line_MHz": 3.25}, "Al1": {"Vzz_1e21_V_per_m2": -4.63, "asymmetry": 0.15, "Vzz_axis": "along c (along its bonds to Fe and Pd)", "isotope": "27Al", "quadrupole_coupling_size_MHz": 16.4, "highest_NQR_line_MHz": 4.9}, "Al2": {"Vzz_1e21_V_per_m2": 2.24, "asymmetry": 0.38, "Vzz_axis": "along c", "isotope": "27Al", "quadrupole_coupling_size_MHz": 7.94, "highest_NQR_line_MHz": 2.32}, "Al3": {"Vzz_1e21_V_per_m2": -2.26, "asymmetry": 0.68, "Vzz_axis": "along b", "isotope": "27Al", "quadrupole_coupling_size_MHz": 8.02, "highest_NQR_line_MHz": 2.24}}}, "ground_state": {"method": "r²SCAN", "program": "our DFT code", "energy_above_hull_meV_per_atom": 59, "magnetic_order": "ferromagnetic", "kind_of_order_is_decided_in_this_method": false}, "notes_on_the_results": {"notes": ["By Löwdin's projections, Al1's p orbital along the axis of Vzz holds 0.85 electrons, and the two across it 0.66 each on average; Al2's p orbital along the axis of Vzz holds 0.69 electrons, and the two across it 0.78 each on average; Al3's p orbital along the axis of Vzz holds 0.82 electrons, and the two across it 0.70 each on average. These counts move charge from anions to cations, so they compare only between sites with like neighbours, and to about 0.03 electron. In our tests an imbalance of under 0.2 electron followed the gradient poorly.", "At Sr, Fe and Pd, a coarser mesh of k-points may change the gradient by up to a quarter, or by 0.04 × 10²¹ V/m² where it is small.", "The remaining notes are on the crystal's structure and ground state.", "The magnetic order is undecided, since the lowest states are too close to rank with confidence."]}, "run_times": {"this_property": ["Our DFT code, r²SCAN single point with electric field gradients, 2 runs (8 atoms, spin-polarised): 1.7 min (1,536 k-points) and 3.0 min (2,880 k-points) on 16 vCPUs (Intel Xeon).", "Our DFT code, r²SCAN single point (8 atoms, 576 k-points, spin-polarised): 19 s on 16 vCPUs (AMD EPYC).", "Together these used 82 vCPU-minutes."]}}